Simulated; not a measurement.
{"formula": "Cu3SbSe3", "space_group": "Pnma", "property": "point defect", "of": {"defect": "Sb vacancy"}, "method": {"name": "HSE06 supercell at one k-point, with the atoms held where r²SCAN left them after a search in PBEsol, and corrected for its size", "program": "VASP 6.6.1, with our DFT code for the band gap and the permittivities, and pydefect 0.10.1 for the correction"}, "notes": ["Charges from +1 to −3 were calculated, in a supercell of 56 atoms whose images lie 10.5 Å apart. There, at one mean-value k-point, away from Γ, VASP relaxed 30 defect structures with PBEsol, and then, with r²SCAN, the best at each charge that the defect held. A relaxation stops, often at its first step in the second functional, once it is predicted to gain under 4 meV more in the first or 8 meV in the second, and that gain is counted. One that runs out of steps may have up to 50 meV left. The size correction (after Kumagai and Oba) uses a static permittivity of 12.2 to 18.9 by axis.", "At a charge of −1 or above, the vacancy's holes can bond the anions around it in many ways. So further starting structures brought those anions together, or moved one towards the empty site. The most promising new structures, if any, were also relaxed in r²SCAN, and count where it finds them clearly lower. A still lower one isn't ruled out.", "The remaining notes are on the crystal's structure and ground state.", "r²SCAN puts Cu's and Ag's filled d levels too high, so such a compound's gap is typically 0.6 to 1.1 eV too narrow, and can close."], "caution": "Some of these results are doubtful; see the notes after them.", "values": {"host_band_gap_eV": 1.32, "stable_charges": [-1, -2, -3], "further_charges_may_be_stable": true, "transition_levels": [{"charges": "-1/-2", "above_valence_band_eV": null, "below_conduction_band_eV": null}, {"charges": "-2/-3", "above_valence_band_eV": 0.94, "below_conduction_band_eV": 0.38}]}, "structure": {"cell": {"a": 8.017, "b": 10.604, "c": 6.829}, "sites": [["Cu", "4c", 0.209, 0.25, 0.0532], ["Cu", "8d", 0.1034, 0.0508, 0.2269], ["Sb", "4c", 0.2472, 0.25, 0.6165], ["Se", "4c", 0.0089, 0.25, 0.3555], ["Se", "8d", 0.1576, 0.0598, 0.8449]], "relaxed_in": "r²SCAN", "starting_structure": "a measured one from the Crystallography Open Database"}, "ground_state": {"method": "r²SCAN", "program": "our DFT code", "energy_above_hull_meV_per_atom": 31, "magnetic_order": "none"}, "notes_on_the_results": {"notes": ["VASP then ran HSE06 on five of the defect's structures and on the perfect cell, with the atoms held. Those are the states that were stable in r²SCAN or might become so, and the hybrid hasn't tested any other charge. The valence-band top is the perfect cell's highest level, moved by r²SCAN's step from its k-point to the true top, and the gap of 1.3 eV is HSE06's by our DFT code. These values leave out spin–orbit coupling, which narrows the ground state's gap by 0.03 eV.", "A carrier is widely spread in the hybrid. In so small a cell its exchange with itself and the size correction then make its level too deep, so that isn't settled. In our tests such acceptors came out 0.15 to 0.35 eV deeper than measured.", "A charge of +1 isn't counted, since its last carriers are probably the band's own, which only so small a cell holds near the defect.", "As the Fermi level rises through the gap, the defect's charge seems to go from +1 to −1, then −2, then −3. (+1/−1) isn't settled, and came out 0.09 eV above the valence-band top and 1.23 eV below the conduction-band bottom. It takes more than one electron at once, but there the charge 0 lies 0.06 eV higher by a hydrogen-like estimate, so near that a negative U isn't shown. (−1/−2) isn't settled, and came out 0.35 eV above the valence-band top and 0.96 eV below the conduction-band bottom. (−2/−3) lies 0.94 eV above the valence-band top and 0.38 eV below the conduction-band bottom.", "Counting from the valence-band top, the study from r²SCAN's energies, in the same gap, has (+1/−2) unsettled at 0.12 eV; (−2/−3) at 1.12 eV. Not all of that study's levels are settled.", "At a charge of −3, its 3 nearest Se (at first 2.61 to 2.65 Å away) move by up to 0.1 Å outwards and 0.3 Å inwards, and its nearest Cu (at first 3.00 Å away) moves about 0.45 Å inwards. At a charge of −2, with one unpaired electron and 58% of the atoms' spin on two Se and two Cu, its 3 nearest Se (at first 2.61 to 2.65 Å away) move by up to 0.1 Å outwards and 0.3 Å inwards, and its nearest Cu (at first 3.00 Å away) moves about 0.4 Å inwards. At a charge of −1, its 3 nearest Se (at first 2.61 to 2.65 Å away) move by up to 0.1 Å outwards and 0.2 Å inwards, and its nearest Cu (at first 3.00 Å away) moves about 0.35 Å inwards. At a charge of +1, one Se atom nearby moves 2.1 Å, into the empty site, and then has 2 Se at 2.43 to 2.61 Å and 1 Cu at 2.52 Å.", "At a charge of −1 a carrier has a wide orbital, which in so small a cell gains up to 0.11 eV too much by exchange with itself, so it may be bound that much less.", "At a charge of +1 it has in effect become Se on Sb's site beside a vacancy of Se. No barrier to that change was calculated, so a plain vacancy may persist, with other levels. Only the nearest neighbours are listed, so longer bonds may be left out."], "on_the_method": {"known_error": "This sort of defect wasn't checked systematically, but donors' levels deeper than 0.1 eV were 0.3 eV from measured ones on average, and anion vacancies' 0.5 eV."}}, "run_times": {"this_property": ["Our DFT code, HSE06 single point with band energies (28 atoms, 36 k-points, bands at 4 k-points): 9.9 min on 32 vCPUs (AMD EPYC).", "Our DFT code, r²SCAN single point with band energies (28 atoms, 54 k-points, bands at 4 k-points): 16 s on 16 vCPUs (AMD EPYC).", "Our DFT code, r²SCAN DFPT Γ-point phonons, permittivity and Born charges with their ground state (28 atoms, 54 k-points, further k-points of its own for the field's response): 7.7 min on 16 vCPUs (AMD EPYC).", "pydefect, finite-size charge corrections, 36 runs: 2 to 3 s each on 4 vCPUs, summing to 84 s.", "Its runs, timed or not, include those on the perfect crystal, and the semilocal search for the defect's structures."]}}